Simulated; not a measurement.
{"formula": "BaGd2Mn2O7", "space_group": "P4_2/mnm", "property": "band gap", "method": {"name": "HSE06, without phonons or spin–orbit coupling", "program": "dft", "known_error": "In our tests HSE06 left no gap in two magnets that are measured to have one of about 1 eV or more."}, "notes": ["The calculation keeps the crystal's symmetry, so it could miss a gap that needs orbitals or charges to order, or atoms to pair.", "The remaining notes are on the crystal's structure and ground state.", "r²SCAN+U can choose the wrong magnetic order, or give one to a crystal that really has none."], "caution": "The crystal's structure or ground state is in some doubt; see the notes after the results.", "values": {"band_gap_eV": 0.0, "sizes_of_the_largest_moments_within_atomic_spheres_μB": {"Gd": 6.84, "Mn": 3.51}}, "structure": {"cell": {"a": 5.568, "c": 19.903}, "sites": [["Ba", "4f", 0.2446, 0.2446, 0], ["Gd", "8j", 0.2276, 0.2276, 0.1833], ["Mn", "8j", 0.246, 0.246, 0.3975], ["O", "4e", 0, 0, 0.0981], ["O", "4e", 0, 0, 0.3761], ["O", "4g", 0.2706, 0.7294, 0], ["O", "8h", 0, 0.5, 0.1118], ["O", "8j", 0.3053, 0.3053, 0.2903]], "relaxed_in": "r²SCAN+U (U = 1.7 eV on Mn)", "starting_structure": "a measured one from the Crystallography Open Database"}, "ground_state": {"method": "r²SCAN+U", "program": "dft", "energy_above_hull_meV_per_atom": 3, "band_gap_eV": 0.0, "magnetic_order": "antiferromagnetic", "kind_of_order_is_decided_in_this_method": false}, "notes_on_the_results": {"notes": ["The remaining notes are on the crystal's structure and ground state.", "The magnetic order is undecided, since the lowest states are too close to rank with confidence.", "The crystal comes out as a metal with its U, which suits insulators: a U favours moments, and an order of charges or orbitals that would open a gap can be missed."]}, "run_times": {"this_property": ["HSE06 single point with band energies, 2 runs (48 atoms, 18 k-points, spin-polarised): 4.3 min (bands at 8 k-points) and 4.4 min (bands at 6 k-points) on 32 vCPUs (Intel Xeon).", "PBEsol+U single point, 6 runs (48 atoms, 9 k-points, spin-polarised): 20 to 46 s each on 4 vCPUs (AMD EPYC), summing to 3.1 min.", "PBEsol+U search for the lowest filling of the orbitals (48 atoms, 9 k-points, spin-polarised, light settings): 54 s on 4 vCPUs (AMD EPYC).", "Together these used 4.9 vCPU-hours."]}}